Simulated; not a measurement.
{"material": "amorphous Ge₀.₇Ti₀.₃O₂ on 4H-SiC", "family": "amorphous insulators on GaN and silicon carbide", "design": {"channel": "4H-SiC", "host": "Ge", "guest": "Ti", "share": 0.3, "nitrogen": 0}, "what": "one periodic stack of amorphous Ge₀.₇Ti₀.₃O₂ and 4H-SiC(0001), with two interfaces", "formula": "Ti10C120Ge24H24O80Si120", "method": "Quenched from the melt with the learned potential PET-MAD, and partly relaxed in r²SCAN with the channel's inner planes held. The barriers use this stack's line-up, HSE06 edges for the channel, and dielectric-dependent PBE0 edges for the vibrating glass. The channel is two mirrored halves, whose backs are capped with hydrogen and face each other across a gap.", "check_against_measurements": {"summary": "Barriers for holes were compared with 18 photoemission values from three groups, mostly of simple oxides on GaN. A change of insulator within one group's values was 0.63 eV off, against 1.03 eV for predicting no change, but among the metal oxides alone it was hardly better than predicting no change. Barriers for electrons failed the same check (1.6 eV off, no better than no change), and oxynitrides, the interface's own dipole and the other properties are unchecked.", "properties": {"barrier for holes": {"bar": "missed, with an error in a change of 0.63 eV, where 0.5 was allowed and predicting no change gives 1.03", "least_change_taken_as_resolved": "0.65 eV"}}, "failed": {"barrier for electrons": "an error in a change of 1.63 eV, against a bar of 0.50 and 1.60 for predicting no change"}}, "known_limit": "Against 12 measured cases on GaN and SiC, ten of this method's conduction edges were within about 0.8 eV, as often high as low. MgO's was about 3 eV too low, and that of an oxide of Al and Ti 1.5 eV too high. So a change in the barrier for electrons between insulators was no better than predicting none.", "caveats": ["By our own rule, a cell is partly crystallised if its cations' strongest Bragg peak is over half a perfect crystal's. Glassy ones have 0.15 to 0.4 of it, and some lie between.", "The hybrid's gaps of these glasses can miss those of real films by about 2 eV either way. Silica's is 9.9 eV against a measured 8.9 (Afanas'ev and Stesmans, 2000), and MgO's barriers on GaN are 2.3 eV for holes and 0.1 for electrons, against a measured 1.2 and 2.8 (Supardan and colleagues, 2019)."], "quench_ps": 14.1, "partly_crystallised": false, "strongest_bragg_peak_of_the_cations": 0.28, "barriers_ev": {"electrons": 1.011, "holes": 2.661}, "r2scan_gap_at_one_k_point_ev": 0.799, "largest_force_left_ev_angstrom": 0.032, "structure_from_learned_potential": {"lattice_angstrom": [[9.228, 5.328, 0.0], [-9.228, 5.328, 0.0], [0.0, 0.0, 45.714]], "sites_fractional": [["Si", 0.0003, 0.5053, 0.5981], ["Si", 0.1642, 0.8342, 0.5995], ["Si", 0.003, 0.0073, 0.5982], ["Si", 0.1702, 0.3376, 0.5981], ["Si", 0.3309, 0.6664, 0.5999], ["Si", 0.3329, 0.1688, 0.599], ["Si", 0.5017, 0.503, 0.5986], ["Si", 0.6729, 0.8384, 0.5998], ["Si", 0.5016, 0.0074, 0.6014], ["Si", 0.6655, 0.3321, 0.6003], ["Si", 0.8316, 0.667, 0.5967], ["Si", 0.8378, 0.1765, 0.5994], ["C", 0.1674, 0.6703, 0.5853], ["C", 0.3329, 0.0016, 0.5866], ["C", 0.1694, 0.1707, 0.5846], ["C", 0.3358, 0.5034, 0.5854], ["C", 0.5014, 0.8371, 0.5884], ["C", 0.5007, 0.3344, 0.5862], ["C", 0.6663, 0.6696, 0.585], ["C", 0.836, 0.007, 0.586], ["C", 0.6675, 0.1687, 0.5858], ["C", 0.8305, 0.4985, 0.5851], ["C", 0.9996, 0.8373, 0.5853], ["C", 0.0045, 0.3398, 0.5852], ["Si", 0.1669, 0.6673, 0.5442], ["Si", 0.3333, 0.0001, 0.5448], ["Si", 0.1672, 0.1672, 0.5438], ["Si", 0.3337, 0.5007, 0.5442], ["Si", 0.5002, 0.8343, 0.5454], ["Si", 0.5002, 0.3332, 0.5445], ["Si", 0.6662, 0.6672, 0.544], ["Si", 0.8335, 0.0013, 0.5445], ["Si", 0.6666, 0.1668, 0.5446], ["Si", 0.8323, 0.4989, 0.544], ["Si", 0.0002, 0.8343, 0.5441], ["Si", 0.0007, 0.3344, 0.5441], ["C", 0.1667, 0.5, 0.5307], ["C", 0.3333, 0.8333, 0.5307], ["C", 0.1667, 1.0, 0.5307], ["C", 0.3333, 0.3333, 0.5307], ["C", 0.5, 0.6667, 0.5307], ["C", 0.5, 0.1667, 0.5307], ["C", 0.6667, 0.5, 0.5307], ["C", 0.8333, 0.8333, 0.5307], ["C", 0.6667, 1.0, 0.5307], ["C", 0.8333, 0.3333, 0.5307], ["C", 0.0, 0.6667, 0.5307], ["C", 0.0, 0.1667, 0.5307], ["Si", 0.1667, 0.5, 0.4893], ["Si", 0.3333, 0.8333, 0.4893], ["Si", 0.1667, 1.0, 0.4893], ["Si", 0.3333, 0.3333, 0.4893], ["Si", 0.5, 0.6667, 0.4893], ["Si", 0.5, 0.1667, 0.4893], ["Si", 0.6667, 0.5, 0.4893], ["Si", 0.8333, 0.8333, 0.4893], ["Si", 0.6667, 1.0, 0.4893], ["Si", 0.8333, 0.3333, 0.4893], ["Si", 0.0, 0.6667, 0.4893], ["Si", 0.0, 0.1667, 0.4893], ["C", 0.1667, 0.6667, 0.4755], ["C", 0.3333, 0.0, 0.4755], ["C", 0.1667, 0.1667, 0.4755], ["C", 0.3333, 0.5, 0.4755], ["C", 0.5, 0.8333, 0.4755], ["C", 0.5, 0.3333, 0.4755], ["C", 0.6667, 0.6667, 0.4755], ["C", 0.8333, 0.0, 0.4755], ["C", 0.6667, 0.1667, 0.4755], ["C", 0.8333, 0.5, 0.4755], ["C", 0.0, 0.8333, 0.4755], ["C", 0.0, 0.3333, 0.4755], ["Si", 0.1667, 0.6667, 0.4342], ["Si", 0.3333, 0.0, 0.4342], ["Si", 0.1667, 0.1667, 0.4342], ["Si", 0.3333, 0.5, 0.4342], ["Si", 0.5, 0.8333, 0.4342], ["Si", 0.5, 0.3333, 0.4342], ["Si", 0.6667, 0.6667, 0.4342], ["Si", 0.8333, 0.0, 0.4342], ["Si", 0.6667, 0.1667, 0.4342], ["Si", 0.8333, 0.5, 0.4342], ["Si", 0.0, 0.8333, 0.4342], ["Si", 0.0, 0.3333, 0.4342], ["C", 1.0, 0.5, 0.4206], ["C", 0.1667, 0.8333, 0.4206], ["C", 0.0, 0.0, 0.4206], ["C", 0.1667, 0.3333, 0.4206], ["C", 0.3333, 0.6667, 0.4206], ["C", 0.3333, 0.1667, 0.4206], ["C", 0.5, 0.5, 0.4206], ["C", 0.6667, 0.8333, 0.4206], ["C", 0.5, 1.0, 0.4206], ["C", 0.6667, 0.3333, 0.4206], ["C", 0.8333, 0.6667, 0.4206], ["C", 0.8333, 0.1667, 0.4206], ["Si", 1.0, 0.5, 0.3792], ["Si", 0.1667, 0.8333, 0.3792], ["Si", 0.0, 0.0, 0.3792], ["Si", 0.1667, 0.3333, 0.3792], ["Si", 0.3333, 0.6667, 0.3792], ["Si", 0.3333, 0.1667, 0.3792], ["Si", 0.5, 0.5, 0.3792], ["Si", 0.6667, 0.8333, 0.3792], ["Si", 0.5, 1.0, 0.3792], ["Si", 0.6667, 0.3333, 0.3792], ["Si", 0.8333, 0.6667, 0.3792], ["Si", 0.8333, 0.1667, 0.3792], ["C", 0.1667, 0.6667, 0.3654], ["C", 0.3333, 0.0, 0.3654], ["C", 0.1667, 0.1667, 0.3654], ["C", 0.3333, 0.5, 0.3654], ["C", 0.5, 0.8333, 0.3654], ["C", 0.5, 0.3333, 0.3654], ["C", 0.6667, 0.6667, 0.3654], ["C", 0.8333, 0.0, 0.3654], ["C", 0.6667, 0.1667, 0.3654], ["C", 0.8333, 0.5, 0.3654], ["C", 0.0, 0.8333, 0.3654], ["C", 0.0, 0.3333, 0.3654], ["H", 0.1667, 0.6667, 0.342], ["H", 0.3333, 0.0, 0.342], ["H", 0.1667, 0.1667, 0.342], ["H", 0.3333, 0.5, 0.342], ["H", 0.5, 0.8333, 0.342], ["H", 0.5, 0.3333, 0.342], ["H", 0.6667, 0.6667, 0.342], ["H", 0.8333, 0.0, 0.342], ["H", 0.6667, 0.1667, 0.342], ["H", 0.8333, 0.5, 0.342], ["H", 0.0, 0.8333, 0.342], ["H", 0.0, 0.3333, 0.342], ["Si", 0.0031, 0.5038, 0.9996], ["Si", 0.1616, 0.8319, 0.9995], ["Si", 0.0012, 0.9994, 0.0012], ["Si", 0.168, 0.3335, 0.001], ["Si", 0.3313, 0.663, 0.9997], ["Si", 0.3349, 0.1703, 0.0002], ["Si", 0.5054, 0.5056, 1.0], ["Si", 0.6659, 0.8318, 0.9996], ["Si", 0.493, 0.0027, 0.9965], ["Si", 0.6703, 0.34, 0.9973], ["Si", 0.8351, 0.6705, 0.0008], ["Si", 0.8364, 0.1668, 0.9987], ["C", 0.168, 0.6686, 0.0138], ["C", 0.3304, 0.0002, 0.0132], ["C", 0.1673, 0.1673, 0.0144], ["C", 0.3349, 0.4996, 0.0139], ["C", 0.498, 0.8359, 0.0115], ["C", 0.5035, 0.3364, 0.0132], ["C", 0.669, 0.6694, 0.0151], ["C", 0.8334, 0.0005, 0.0136], ["C", 0.6666, 0.168, 0.0105], ["C", 0.8357, 0.5025, 0.0131], ["C", 0.0, 0.8347, 0.0147], ["C", 0.0002, 0.3348, 0.0136], ["Si", 0.167, 0.6671, 0.0549], ["Si", 0.333, 0.9997, 0.0546], ["Si", 0.1669, 0.1668, 0.0554], ["Si", 0.3337, 0.4999, 0.055], ["Si", 0.4995, 0.8343, 0.054], ["Si", 0.5011, 0.3341, 0.0546], ["Si", 0.6671, 0.6671, 0.0554], ["Si", 0.8331, 1.0, 0.0549], ["Si", 0.6664, 0.1667, 0.0536], ["Si", 0.8333, 0.5, 0.0546], ["Si", 1.0, 0.8336, 0.0555], ["Si", 0.9997, 0.3336, 0.0549], ["C", 0.1667, 0.5, 0.0687], ["C", 0.3333, 0.8333, 0.0687], ["C", 0.1667, 1.0, 0.0687], ["C", 0.3333, 0.3333, 0.0687], ["C", 0.5, 0.6667, 0.0687], ["C", 0.5, 0.1667, 0.0687], ["C", 0.6667, 0.5, 0.0687], ["C", 0.8333, 0.8333, 0.0687], ["C", 0.6667, 1.0, 0.0687], ["C", 0.8333, 0.3333, 0.0687], ["C", 0.0, 0.6667, 0.0687], ["C", 0.0, 0.1667, 0.0687], ["Si", 0.1667, 0.5, 0.1102], ["Si", 0.3333, 0.8333, 0.1102], ["Si", 0.1667, 1.0, 0.1102], ["Si", 0.3333, 0.3333, 0.1102], ["Si", 0.5, 0.6667, 0.1102], ["Si", 0.5, 0.1667, 0.1102], ["Si", 0.6667, 0.5, 0.1102], ["Si", 0.8333, 0.8333, 0.1102], ["Si", 0.6667, 1.0, 0.1102], ["Si", 0.8333, 0.3333, 0.1102], ["Si", 0.0, 0.6667, 0.1102], ["Si", 0.0, 0.1667, 0.1102], ["C", 0.1667, 0.6667, 0.124], ["C", 0.3333, 0.0, 0.124], ["C", 0.1667, 0.1667, 0.124], ["C", 0.3333, 0.5, 0.124], ["C", 0.5, 0.8333, 0.124], ["C", 0.5, 0.3333, 0.124], ["C", 0.6667, 0.6667, 0.124], ["C", 0.8333, 0.0, 0.124], ["C", 0.6667, 0.1667, 0.124], ["C", 0.8333, 0.5, 0.124], ["C", 0.0, 0.8333, 0.124], ["C", 0.0, 0.3333, 0.124], ["Si", 0.1667, 0.6667, 0.1652], ["Si", 0.3333, 0.0, 0.1652], ["Si", 0.1667, 0.1667, 0.1652], ["Si", 0.3333, 0.5, 0.1652], ["Si", 0.5, 0.8333, 0.1652], ["Si", 0.5, 0.3333, 0.1652], ["Si", 0.6667, 0.6667, 0.1652], ["Si", 0.8333, 0.0, 0.1652], ["Si", 0.6667, 0.1667, 0.1652], ["Si", 0.8333, 0.5, 0.1652], ["Si", 0.0, 0.8333, 0.1652], ["Si", 0.0, 0.3333, 0.1652], ["C", 1.0, 0.5, 0.1789], ["C", 0.1667, 0.8333, 0.1789], ["C", 0.0, 0.0, 0.1789], ["C", 0.1667, 0.3333, 0.1789], ["C", 0.3333, 0.6667, 0.1789], ["C", 0.3333, 0.1667, 0.1789], ["C", 0.5, 0.5, 0.1789], ["C", 0.6667, 0.8333, 0.1789], ["C", 0.5, 1.0, 0.1789], ["C", 0.6667, 0.3333, 0.1789], ["C", 0.8333, 0.6667, 0.1789], ["C", 0.8333, 0.1667, 0.1789], ["Si", 1.0, 0.5, 0.2203], ["Si", 0.1667, 0.8333, 0.2203], ["Si", 0.0, 0.0, 0.2203], ["Si", 0.1667, 0.3333, 0.2203], ["Si", 0.3333, 0.6667, 0.2203], ["Si", 0.3333, 0.1667, 0.2203], ["Si", 0.5, 0.5, 0.2203], ["Si", 0.6667, 0.8333, 0.2203], ["Si", 0.5, 1.0, 0.2203], ["Si", 0.6667, 0.3333, 0.2203], ["Si", 0.8333, 0.6667, 0.2203], ["Si", 0.8333, 0.1667, 0.2203], ["C", 0.1667, 0.6667, 0.2341], ["C", 0.3333, 0.0, 0.2341], ["C", 0.1667, 0.1667, 0.2341], ["C", 0.3333, 0.5, 0.2341], ["C", 0.5, 0.8333, 0.2341], ["C", 0.5, 0.3333, 0.2341], ["C", 0.6667, 0.6667, 0.2341], ["C", 0.8333, 0.0, 0.2341], ["C", 0.6667, 0.1667, 0.2341], ["C", 0.8333, 0.5, 0.2341], ["C", 0.0, 0.8333, 0.2341], ["C", 0.0, 0.3333, 0.2341], ["H", 0.1667, 0.6667, 0.2575], ["H", 0.3333, 0.0, 0.2575], ["H", 0.1667, 0.1667, 0.2575], ["H", 0.3333, 0.5, 0.2575], ["H", 0.5, 0.8333, 0.2575], ["H", 0.5, 0.3333, 0.2575], ["H", 0.6667, 0.6667, 0.2575], ["H", 0.8333, 0.0, 0.2575], ["H", 0.6667, 0.1667, 0.2575], ["H", 0.8333, 0.5, 0.2575], ["H", 0.0, 0.8333, 0.2575], ["H", 0.0, 0.3333, 0.2575], ["Ge", 0.6982, 0.3049, 0.78], ["O", 0.8295, 0.6592, 0.6323], ["O", 0.6504, 0.5461, 0.9167], ["O", 0.0173, 0.0309, 0.6342], ["O", 0.7022, 0.6984, 0.8007], ["Ge", 0.0309, 0.8947, 0.7542], ["Ge", 0.4008, 0.7733, 0.8974], ["O", 0.8384, 0.6846, 0.9649], ["O", 0.8176, 0.8163, 0.9205], ["O", 0.0415, 0.3943, 0.6793], ["O", 0.0241, 0.2972, 0.8626], ["O", 0.327, 0.3862, 0.8792], ["Ti", 0.1377, 0.2422, 0.8801], ["O", 0.7965, 0.1904, 0.8986], ["O", 0.5358, 0.3343, 0.6844], ["O", 0.5556, 0.1475, 0.7932], ["Ti", 0.3628, 0.8813, 0.7116], ["O", 0.8206, 0.0111, 0.6839], ["O", 0.8619, 0.3009, 0.783], ["O", 0.6321, 0.2599, 0.7419], ["O", 0.5225, 0.714, 0.9059], ["O", 0.4024, 0.0466, 0.6902], ["O", 0.6618, 0.3202, 0.6367], ["O", 0.0129, 0.5137, 0.9637], ["O", 0.6339, 0.1034, 0.8452], ["Ge", 0.1694, 0.1769, 0.6514], ["O", 0.1762, 0.1932, 0.6882], ["O", 0.2199, 0.99, 0.9202], ["O", 0.1449, 0.1044, 0.8582], ["O", 0.1111, 0.8667, 0.7849], ["O", 0.5483, 0.9156, 0.711], ["Ge", 0.6662, 0.3922, 0.9244], ["Ti", 0.699, 0.7649, 0.8863], ["Ge", 0.7837, 0.8495, 0.6679], ["O", 0.94, 0.8381, 0.6747], ["Ge", 0.7158, 0.0642, 0.7036], ["O", 0.8728, 0.9035, 0.7591], ["Ti", 0.0364, 0.8491, 0.9327], ["O", 0.513, 0.2253, 0.9144], ["O", 0.1681, 0.0528, 0.7381], ["Ge", 0.6778, 0.5458, 0.821], ["O", 0.501, 0.029, 0.6369], ["Ge", 0.5709, 0.0141, 0.8121], ["O", 0.8198, 0.4379, 0.9028], ["O", 0.3387, 0.1793, 0.9648], ["Ge", 0.961, 0.6754, 0.8653], ["O", 0.6637, 0.8174, 0.9643], ["O", 0.7199, 0.9275, 0.8702], ["Ge", 0.7925, 0.8821, 0.7946], ["Ge", 0.8842, 0.5775, 0.7215], ["Ge", 0.6817, 0.6759, 0.9461], ["O", 0.4696, 0.0103, 0.9607], ["Ge", 0.0233, 0.9385, 0.8439], ["O", 0.7176, 0.4701, 0.7882], ["Ge", 0.2405, 0.8091, 0.7866], ["O", 0.0002, 0.7597, 0.7281], ["O", 0.5954, 0.6264, 0.8556], ["O", 0.3529, 0.5027, 0.6838], ["O", 0.1529, 0.6375, 0.8035], ["O", 0.1785, 0.3316, 0.6343], ["Ge", 0.6616, 0.0491, 0.8796], ["O", 0.096, 0.8208, 0.8428], ["Ge", 0.2078, 0.6118, 0.839], ["O", 0.7013, 0.2002, 0.6822], ["Ge", 0.3879, 0.0906, 0.9383], ["O", 0.1416, 0.8186, 0.635], ["Ti", 0.8819, 0.3566, 0.6607], ["O", 0.317, 0.6368, 0.9643], ["O", 0.5267, 0.5265, 0.965], ["O", 0.8094, 0.5453, 0.8443], ["O", 0.9909, 0.5145, 0.634], ["O", 0.8946, 0.5456, 0.6831], ["Ti", 0.9768, 0.7087, 0.6573], ["O", 0.0021, 0.7257, 0.9034], ["O", 0.498, 0.9636, 0.8992], ["O", 0.1332, 0.8182, 0.9643], ["O", 0.0097, 0.006, 0.9647], ["O", 0.284, 0.504, 0.8288], ["O", 0.0893, 0.4189, 0.9165], ["O", 0.8756, 0.8026, 0.8643], ["O", 0.3532, 0.741, 0.86], ["O", 0.2395, 0.7104, 0.9162], ["O", 0.8565, 0.214, 0.6344], ["Ti", 0.9432, 0.3729, 0.8897], ["O", 0.5071, 0.5025, 0.6344], ["Ge", 0.5607, 0.3523, 0.7244], ["O", 0.1586, 0.3209, 0.965], ["O", 0.8575, 0.1625, 0.9627], ["Ge", 0.2119, 0.224, 0.7263], ["O", 0.3233, 0.1721, 0.6359], ["O", 0.9594, 0.4788, 0.7356], ["O", 0.6962, 0.845, 0.635], ["O", 0.0479, 0.5566, 0.862], ["O", 0.6779, 0.9557, 0.7934], ["Ge", 0.0128, 0.1641, 0.9487], ["Ge", 0.4174, 0.4835, 0.8482], ["O", 0.8293, 0.1628, 0.7314], ["Ti", 0.2268, 0.5553, 0.6702], ["O", 0.6828, 0.3557, 0.9619], ["Ge", 0.1655, 0.5669, 0.9412], ["O", 0.6488, 0.687, 0.6832], ["O", 0.9508, 0.9875, 0.8146], ["O", 0.2509, 0.7133, 0.6902], ["O", 0.1267, 0.3075, 0.7427], ["O", 0.3023, 0.8386, 0.7494], ["O", 0.3087, 0.6424, 0.6351], ["O", 0.3893, 0.8814, 0.8098], ["Ge", 0.5322, 0.1688, 0.6637], ["O", 0.043, 0.1379, 0.9133], ["Ti", 0.9618, 0.3209, 0.7497], ["Ti", 0.5179, 0.5091, 0.6732], ["O", 0.703, 0.5338, 0.7258], ["O", 0.4908, 0.4102, 0.8231], ["O", 0.3977, 0.3421, 0.7334]]}, "structure_after_r2scan": {"lattice_angstrom": [[9.228, 5.328, 0.0], [-9.228, 5.328, 0.0], [0.0, 0.0, 45.714]], "sites_fractional": [["Si", 0.9998, 0.5028, 0.5983], ["Si", 0.1632, 0.8316, 0.5999], ["Si", 0.0017, 0.0043, 0.5986], ["Si", 0.1692, 0.3352, 0.5985], ["Si", 0.3305, 0.6642, 0.6002], ["Si", 0.332, 0.1667, 0.5993], ["Si", 0.5009, 0.5009, 0.5987], ["Si", 0.672, 0.8354, 0.6003], ["Si", 0.5007, 0.0049, 0.6016], ["Si", 0.6646, 0.3298, 0.6006], ["Si", 0.8311, 0.6649, 0.5972], ["Si", 0.8364, 0.1733, 0.5995], ["C", 0.167, 0.6683, 0.5856], ["C", 0.332, 0.9996, 0.5869], ["C", 0.1682, 0.1684, 0.585], ["C", 0.3348, 0.5012, 0.5855], ["C", 0.5009, 0.8349, 0.5886], ["C", 0.5, 0.3325, 0.5864], ["C", 0.6659, 0.6676, 0.5852], ["C", 0.8347, 0.0041, 0.5863], ["C", 0.6667, 0.1667, 0.586], ["C", 0.8303, 0.497, 0.5854], ["C", 0.9988, 0.8351, 0.5855], ["C", 0.0036, 0.3374, 0.5855], ["Si", 0.1668, 0.667, 0.5444], ["Si", 0.333, 0.9997, 0.5449], ["Si", 0.1671, 0.1669, 0.544], ["Si", 0.3335, 0.5002, 0.5443], ["Si", 0.5002, 0.8339, 0.5455], ["Si", 0.5001, 0.3329, 0.5446], ["Si", 0.6662, 0.6668, 0.5441], ["Si", 0.8333, 0.0008, 0.5446], ["Si", 0.6665, 0.1665, 0.5447], ["Si", 0.8321, 0.4985, 0.5442], ["Si", 1.0, 0.8339, 0.5442], ["Si", 0.0007, 0.3342, 0.5442], ["C", 0.1667, 0.5, 0.5307], ["C", 0.3333, 0.8333, 0.5307], ["C", 0.1667, 1.0, 0.5307], ["C", 0.3333, 0.3333, 0.5307], ["C", 0.5, 0.6667, 0.5307], ["C", 0.5, 0.1667, 0.5307], ["C", 0.6667, 0.5, 0.5307], ["C", 0.8333, 0.8333, 0.5307], ["C", 0.6667, 1.0, 0.5307], ["C", 0.8333, 0.3333, 0.5307], ["C", 0.0, 0.6667, 0.5307], ["C", 0.0, 0.1667, 0.5307], ["Si", 0.1667, 0.5, 0.4893], ["Si", 0.3333, 0.8333, 0.4893], ["Si", 0.1667, 1.0, 0.4893], ["Si", 0.3333, 0.3333, 0.4893], ["Si", 0.5, 0.6667, 0.4893], ["Si", 0.5, 0.1667, 0.4893], ["Si", 0.6667, 0.5, 0.4893], ["Si", 0.8333, 0.8333, 0.4893], ["Si", 0.6667, 1.0, 0.4893], ["Si", 0.8333, 0.3333, 0.4893], ["Si", 0.0, 0.6667, 0.4893], ["Si", 0.0, 0.1667, 0.4893], ["C", 0.1667, 0.6667, 0.4755], ["C", 0.3333, 0.0, 0.4755], ["C", 0.1667, 0.1667, 0.4755], ["C", 0.3333, 0.5, 0.4755], ["C", 0.5, 0.8333, 0.4755], ["C", 0.5, 0.3333, 0.4755], ["C", 0.6667, 0.6667, 0.4755], ["C", 0.8333, 0.0, 0.4755], ["C", 0.6667, 0.1667, 0.4755], ["C", 0.8333, 0.5, 0.4755], ["C", 0.0, 0.8333, 0.4755], ["C", 0.0, 0.3333, 0.4755], ["Si", 0.1667, 0.6667, 0.4342], ["Si", 0.3333, 0.0, 0.4342], ["Si", 0.1667, 0.1667, 0.4342], ["Si", 0.3333, 0.5, 0.4342], ["Si", 0.5, 0.8333, 0.4342], ["Si", 0.5, 0.3333, 0.4342], ["Si", 0.6667, 0.6667, 0.4342], ["Si", 0.8333, 0.0, 0.4342], ["Si", 0.6667, 0.1667, 0.4342], ["Si", 0.8333, 0.5, 0.4342], ["Si", 0.0, 0.8333, 0.4342], ["Si", 0.0, 0.3333, 0.4342], ["C", 1.0, 0.5, 0.4206], ["C", 0.1667, 0.8333, 0.4206], ["C", 0.0, 0.0, 0.4206], ["C", 0.1667, 0.3333, 0.4206], ["C", 0.3333, 0.6667, 0.4206], ["C", 0.3333, 0.1667, 0.4206], ["C", 0.5, 0.5, 0.4206], ["C", 0.6667, 0.8333, 0.4206], ["C", 0.5, 1.0, 0.4206], ["C", 0.6667, 0.3333, 0.4206], ["C", 0.8333, 0.6667, 0.4206], ["C", 0.8333, 0.1667, 0.4206], ["Si", 1.0, 0.5, 0.3792], ["Si", 0.1667, 0.8333, 0.3792], ["Si", 0.0, 0.0, 0.3792], ["Si", 0.1667, 0.3333, 0.3792], ["Si", 0.3333, 0.6667, 0.3792], ["Si", 0.3333, 0.1667, 0.3792], ["Si", 0.5, 0.5, 0.3792], ["Si", 0.6667, 0.8333, 0.3792], ["Si", 0.5, 1.0, 0.3792], ["Si", 0.6667, 0.3333, 0.3792], ["Si", 0.8333, 0.6667, 0.3792], ["Si", 0.8333, 0.1667, 0.3792], ["C", 0.1667, 0.6667, 0.3654], ["C", 0.3333, 0.0, 0.3654], ["C", 0.1667, 0.1667, 0.3654], ["C", 0.3333, 0.5, 0.3654], ["C", 0.5, 0.8333, 0.3654], ["C", 0.5, 0.3333, 0.3654], ["C", 0.6667, 0.6667, 0.3654], ["C", 0.8333, 0.0, 0.3654], ["C", 0.6667, 0.1667, 0.3654], ["C", 0.8333, 0.5, 0.3654], ["C", 0.0, 0.8333, 0.3654], ["C", 0.0, 0.3333, 0.3654], ["H", 0.1667, 0.6667, 0.342], ["H", 0.3333, 0.0, 0.342], ["H", 0.1667, 0.1667, 0.342], ["H", 0.3333, 0.5, 0.342], ["H", 0.5, 0.8333, 0.342], ["H", 0.5, 0.3333, 0.342], ["H", 0.6667, 0.6667, 0.342], ["H", 0.8333, 0.0, 0.342], ["H", 0.6667, 0.1667, 0.342], ["H", 0.8333, 0.5, 0.342], ["H", 0.0, 0.8333, 0.342], ["H", 0.0, 0.3333, 0.342], ["Si", 0.001, 0.5003, 0.0002], ["Si", 0.1609, 0.8289, 0.0002], ["Si", 0.9999, 0.9962, 0.0017], ["Si", 0.1668, 0.3305, 0.0014], ["Si", 0.3294, 0.6595, 0.9998], ["Si", 0.3335, 0.167, 0.0005], ["Si", 0.5038, 0.5021, 0.0003], ["Si", 0.6645, 0.8288, 0.9997], ["Si", 0.492, 0.999, 0.9971], ["Si", 0.6688, 0.3365, 0.9977], ["Si", 0.834, 0.6678, 0.0012], ["Si", 0.8353, 0.164, 0.999], ["C", 0.1668, 0.6658, 0.014], ["C", 0.3296, 0.9976, 0.0134], ["C", 0.1664, 0.1646, 0.0145], ["C", 0.3339, 0.497, 0.014], ["C", 0.4969, 0.8328, 0.0115], ["C", 0.5019, 0.3333, 0.0132], ["C", 0.6678, 0.6666, 0.0151], ["C", 0.8319, 0.9974, 0.0136], ["C", 0.6657, 0.1652, 0.0106], ["C", 0.834, 0.4998, 0.0132], ["C", 0.9991, 0.8319, 0.0149], ["C", 0.9993, 0.3324, 0.0138], ["Si", 0.1669, 0.6667, 0.055], ["Si", 0.3326, 0.9992, 0.0547], ["Si", 0.1668, 0.1663, 0.0554], ["Si", 0.3335, 0.4993, 0.0551], ["Si", 0.4991, 0.8336, 0.054], ["Si", 0.5008, 0.3335, 0.0546], ["Si", 0.667, 0.6667, 0.0554], ["Si", 0.8328, 0.9993, 0.0549], ["Si", 0.6663, 0.1662, 0.0537], ["Si", 0.8331, 0.4996, 0.0547], ["Si", 0.9998, 0.8332, 0.0556], ["Si", 0.9996, 0.3331, 0.0549], ["C", 0.1667, 0.5, 0.0687], ["C", 0.3333, 0.8333, 0.0687], ["C", 0.1667, 1.0, 0.0687], ["C", 0.3333, 0.3333, 0.0687], ["C", 0.5, 0.6667, 0.0687], ["C", 0.5, 0.1667, 0.0687], ["C", 0.6667, 0.5, 0.0687], ["C", 0.8333, 0.8333, 0.0687], ["C", 0.6667, 1.0, 0.0687], ["C", 0.8333, 0.3333, 0.0687], ["C", 0.0, 0.6667, 0.0687], ["C", 0.0, 0.1667, 0.0687], ["Si", 0.1667, 0.5, 0.1102], ["Si", 0.3333, 0.8333, 0.1102], ["Si", 0.1667, 1.0, 0.1102], ["Si", 0.3333, 0.3333, 0.1102], ["Si", 0.5, 0.6667, 0.1102], ["Si", 0.5, 0.1667, 0.1102], ["Si", 0.6667, 0.5, 0.1102], ["Si", 0.8333, 0.8333, 0.1102], ["Si", 0.6667, 1.0, 0.1102], ["Si", 0.8333, 0.3333, 0.1102], ["Si", 0.0, 0.6667, 0.1102], ["Si", 0.0, 0.1667, 0.1102], ["C", 0.1667, 0.6667, 0.124], ["C", 0.3333, 0.0, 0.124], ["C", 0.1667, 0.1667, 0.124], ["C", 0.3333, 0.5, 0.124], ["C", 0.5, 0.8333, 0.124], ["C", 0.5, 0.3333, 0.124], ["C", 0.6667, 0.6667, 0.124], ["C", 0.8333, 0.0, 0.124], ["C", 0.6667, 0.1667, 0.124], ["C", 0.8333, 0.5, 0.124], ["C", 0.0, 0.8333, 0.124], ["C", 0.0, 0.3333, 0.124], ["Si", 0.1667, 0.6667, 0.1652], ["Si", 0.3333, 0.0, 0.1652], ["Si", 0.1667, 0.1667, 0.1652], ["Si", 0.3333, 0.5, 0.1652], ["Si", 0.5, 0.8333, 0.1652], ["Si", 0.5, 0.3333, 0.1652], ["Si", 0.6667, 0.6667, 0.1652], ["Si", 0.8333, 0.0, 0.1652], ["Si", 0.6667, 0.1667, 0.1652], ["Si", 0.8333, 0.5, 0.1652], ["Si", 0.0, 0.8333, 0.1652], ["Si", 0.0, 0.3333, 0.1652], ["C", 1.0, 0.5, 0.1789], ["C", 0.1667, 0.8333, 0.1789], ["C", 0.0, 0.0, 0.1789], ["C", 0.1667, 0.3333, 0.1789], ["C", 0.3333, 0.6667, 0.1789], ["C", 0.3333, 0.1667, 0.1789], ["C", 0.5, 0.5, 0.1789], ["C", 0.6667, 0.8333, 0.1789], ["C", 0.5, 1.0, 0.1789], ["C", 0.6667, 0.3333, 0.1789], ["C", 0.8333, 0.6667, 0.1789], ["C", 0.8333, 0.1667, 0.1789], ["Si", 1.0, 0.5, 0.2203], ["Si", 0.1667, 0.8333, 0.2203], ["Si", 0.0, 0.0, 0.2203], ["Si", 0.1667, 0.3333, 0.2203], ["Si", 0.3333, 0.6667, 0.2203], ["Si", 0.3333, 0.1667, 0.2203], ["Si", 0.5, 0.5, 0.2203], ["Si", 0.6667, 0.8333, 0.2203], ["Si", 0.5, 1.0, 0.2203], ["Si", 0.6667, 0.3333, 0.2203], ["Si", 0.8333, 0.6667, 0.2203], ["Si", 0.8333, 0.1667, 0.2203], ["C", 0.1667, 0.6667, 0.2341], ["C", 0.3333, 0.0, 0.2341], ["C", 0.1667, 0.1667, 0.2341], ["C", 0.3333, 0.5, 0.2341], ["C", 0.5, 0.8333, 0.2341], ["C", 0.5, 0.3333, 0.2341], ["C", 0.6667, 0.6667, 0.2341], ["C", 0.8333, 0.0, 0.2341], ["C", 0.6667, 0.1667, 0.2341], ["C", 0.8333, 0.5, 0.2341], ["C", 0.0, 0.8333, 0.2341], ["C", 0.0, 0.3333, 0.2341], ["H", 0.1667, 0.6667, 0.2575], ["H", 0.3333, 0.0, 0.2575], ["H", 0.1667, 0.1667, 0.2575], ["H", 0.3333, 0.5, 0.2575], ["H", 0.5, 0.8333, 0.2575], ["H", 0.5, 0.3333, 0.2575], ["H", 0.6667, 0.6667, 0.2575], ["H", 0.8333, 0.0, 0.2575], ["H", 0.6667, 0.1667, 0.2575], ["H", 0.8333, 0.5, 0.2575], ["H", 0.0, 0.8333, 0.2575], ["H", 0.0, 0.3333, 0.2575], ["Ge", 0.6866, 0.2778, 0.7799], ["O", 0.8289, 0.6558, 0.6329], ["O", 0.6494, 0.5354, 0.9171], ["O", 0.0154, 0.0252, 0.6348], ["O", 0.6989, 0.6705, 0.8009], ["Ge", 0.0313, 0.8787, 0.7546], ["Ge", 0.3875, 0.7494, 0.8966], ["O", 0.8375, 0.6822, 0.965], ["O", 0.8036, 0.8037, 0.9196], ["O", 0.0382, 0.3857, 0.6797], ["O", 0.0119, 0.2671, 0.8637], ["O", 0.3146, 0.3598, 0.8791], ["Ti", 0.1273, 0.2109, 0.8798], ["O", 0.7807, 0.1659, 0.8989], ["O", 0.5321, 0.3269, 0.6847], ["O", 0.5477, 0.1129, 0.7911], ["Ti", 0.3573, 0.8709, 0.7111], ["O", 0.8168, 0.9994, 0.6846], ["O", 0.8531, 0.2781, 0.7835], ["O", 0.6217, 0.2414, 0.7416], ["O", 0.5073, 0.6881, 0.9053], ["O", 0.4008, 0.0396, 0.6904], ["O", 0.6611, 0.3165, 0.6372], ["O", 0.0078, 0.5072, 0.9643], ["O", 0.6241, 0.0782, 0.8444], ["Ge", 0.1675, 0.1719, 0.6515], ["O", 0.1741, 0.1845, 0.6885], ["O", 0.2186, 0.9789, 0.9206], ["O", 0.1339, 0.0689, 0.8593], ["O", 0.1142, 0.8534, 0.7853], ["O", 0.5414, 0.9023, 0.7102], ["Ge", 0.6636, 0.381, 0.9247], ["Ti", 0.6849, 0.739, 0.8864], ["Ge", 0.7813, 0.8391, 0.6681], ["O", 0.9374, 0.8283, 0.6762], ["Ge", 0.7087, 0.0521, 0.7032], ["O", 0.8709, 0.8811, 0.7598], ["Ti", 0.037, 0.8398, 0.9336], ["O", 0.5112, 0.2137, 0.9148], ["O", 0.1665, 0.0368, 0.7378], ["Ge", 0.6636, 0.5176, 0.8226], ["O", 0.4999, 0.0249, 0.6372], ["Ge", 0.5654, 0.9854, 0.8116], ["O", 0.8164, 0.4228, 0.9027], ["O", 0.3354, 0.1718, 0.9649], ["Ge", 0.9432, 0.6421, 0.8674], ["O", 0.6613, 0.811, 0.9644], ["O", 0.7068, 0.902, 0.8697], ["Ge", 0.7875, 0.8537, 0.7951], ["Ge", 0.8807, 0.5623, 0.7217], ["Ge", 0.6787, 0.6684, 0.9466], ["O", 0.4669, 0.0025, 0.9612], ["Ge", 0.0121, 0.9043, 0.8446], ["O", 0.7048, 0.4393, 0.79], ["Ge", 0.2363, 0.7866, 0.7861], ["O", 0.0023, 0.7426, 0.7288], ["O", 0.5802, 0.5971, 0.8548], ["O", 0.3494, 0.4982, 0.6846], ["O", 0.1425, 0.6142, 0.8028], ["O", 0.1767, 0.3276, 0.6349], ["Ge", 0.6498, 0.0242, 0.8792], ["O", 0.0802, 0.7837, 0.8441], ["Ge", 0.1931, 0.5864, 0.8387], ["O", 0.699, 0.1926, 0.6825], ["Ge", 0.386, 0.0823, 0.939], ["O", 0.1393, 0.8141, 0.6355], ["Ti", 0.8803, 0.3497, 0.6607], ["O", 0.3107, 0.6291, 0.9645], ["O", 0.5252, 0.5206, 0.9652], ["O", 0.7911, 0.5115, 0.8463], ["O", 0.991, 0.5094, 0.6345], ["O", 0.8909, 0.5355, 0.6832], ["Ti", 0.976, 0.702, 0.6577], ["O", 0.9948, 0.7098, 0.9048], ["O", 0.4858, 0.9397, 0.8985], ["O", 0.1315, 0.812, 0.9649], ["O", 0.0078, 0.0005, 0.965], ["O", 0.2658, 0.4749, 0.829], ["O", 0.0723, 0.3943, 0.9183], ["O", 0.8606, 0.7714, 0.8646], ["O", 0.3396, 0.7146, 0.8594], ["O", 0.2264, 0.6848, 0.9155], ["O", 0.8544, 0.207, 0.6347], ["Ti", 0.9329, 0.3466, 0.8902], ["O", 0.5044, 0.4984, 0.6346], ["Ge", 0.556, 0.3405, 0.7248], ["O", 0.1572, 0.3161, 0.9652], ["O", 0.8571, 0.1587, 0.9631], ["Ge", 0.2067, 0.2084, 0.7268], ["O", 0.3221, 0.1688, 0.6363], ["O", 0.9484, 0.4574, 0.736], ["O", 0.6931, 0.8368, 0.6355], ["O", 0.0353, 0.5274, 0.8626], ["O", 0.6735, 0.9272, 0.7939], ["Ge", 0.0112, 0.1589, 0.9491], ["Ge", 0.4012, 0.4553, 0.8476], ["O", 0.8169, 0.1434, 0.7321], ["Ti", 0.2229, 0.5477, 0.6696], ["O", 0.6808, 0.3496, 0.9621], ["Ge", 0.1568, 0.548, 0.942], ["O", 0.6475, 0.676, 0.6838], ["O", 0.9434, 0.9584, 0.8156], ["O", 0.241, 0.7022, 0.6899], ["O", 0.1175, 0.2857, 0.7438], ["O", 0.2985, 0.8207, 0.7487], ["O", 0.3098, 0.64, 0.6354], ["O", 0.3848, 0.8497, 0.8091], ["Ge", 0.5305, 0.1637, 0.6638], ["O", 0.0375, 0.1216, 0.9141], ["Ti", 0.9526, 0.3006, 0.7503], ["Ti", 0.5123, 0.5005, 0.6733], ["O", 0.7007, 0.5205, 0.7272], ["O", 0.4752, 0.3813, 0.8229], ["O", 0.3922, 0.3287, 0.7339]]}, "definitions": "The barrier for holes is the channel's valence edge less the insulator's, and that for electrons is the insulator's conduction edge less the channel's. By our own rule, the glass's valence edge passes over one filled level for every 20 anions, which in oxides usually puts it 0.2 to 0.7 eV under the highest, and with nitrogen can put it further. Its conduction edge passes over up to as many empty levels that are spread over fewer than ten atoms.", "run_times": ["r²SCAN and HSE06 on the channel's crystal (8 atoms): 8 s on 16 vCPUs (Intel Xeon).", "melt, quench and vibrations of the glass with PET-MAD, 6 runs (111 atoms): 2,378 to 5,101 s each on 4 vCPUs (AMD EPYC).", "r²SCAN relaxation of the glass in the DFT code, 6 runs (111 atoms): 291 to 815 s each on 16 vCPUs (Intel Xeon).", "levels of the glass in the DFT code, once with HSE06 and twice with dielectric-dependent PBE0, 6 runs (111 atoms): 622 to 1,038 s each on 16 vCPUs (Intel Xeon).", "melt and quench of the insulator on the channel with PET-MAD, 10 runs (282 atoms): 1,176 to 2,653 s each on 16 vCPUs (AMD EPYC).", "r²SCAN relaxation of the stack in the DFT code, 10 runs (378 atoms): 269 to 548 s each on 16 vCPUs (Intel Xeon)."]}